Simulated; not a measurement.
{"material": "amorphous Zr₅₀Hf₃₀La₂₀ oxide", "nominal_atomic_percent": {"Hf": 10.34, "La": 6.9, "O": 65.52, "Zr": 17.24}, "how_its_cells_were_made": "The learned potential PET-MAD-S 1.6 cooled 6 melts of about 98 atoms (starting temperature 4200 to 4500 K) at 94 to 280 K/ps, with its pressure corrected to DFT's, to 45% of their starting temperature, and then to 300 K in a few ps. VASP, in r²SCAN+rVV10 without spin, then relaxed each glass's atoms and volume at 0 K. Springs kept the hot anions from pairing. So fast a quench leaves more disorder than a real glass has, and the composition may really crystallise or unmix.", "cell": "Number 1 of 5. One cell's values scatter about the glass's.", "atoms_in_the_cell": {"Hf": 10, "La": 6, "O": 63, "Zr": 17}, "structure": {"method": "A learned potential's quench, last relaxed in r²SCAN+rVV10 by our DFT code.", "cubic_cell_side_angstrom": 10.822, "positions_angstrom": {"Hf": [[6.41, 8.0, 5.42], [0.88, 7.46, 3.06], [7.47, 3.16, 6.22], [6.13, 7.79, 0.49], [8.57, 0.02, 7.99], [2.8, 7.72, 10.4], [1.66, 2.44, 0.73], [4.4, 4.62, 10.48], [7.9, 3.08, 9.98], [9.39, 10.01, 3.58]], "La": [[7.79, 10.74, 0.65], [6.96, 6.0, 8.36], [9.01, 3.04, 2.78], [3.64, 9.48, 3.09], [9.81, 6.04, 5.85], [5.23, 2.42, 2.3]], "O": [[0.23, 1.41, 2.12], [0.57, 6.56, 9.67], [2.61, 0.29, 1.2], [1.8, 8.34, 1.33], [2.68, 2.54, 2.72], [5.08, 6.55, 10.0], [5.2, 10.12, 6.05], [4.15, 9.21, 10.09], [1.09, 2.94, 4.76], [4.5, 7.71, 1.7], [2.6, 6.26, 2.84], [7.28, 8.73, 1.87], [5.99, 4.53, 6.6], [6.79, 9.01, 9.9], [8.17, 3.84, 8.02], [10.38, 6.7, 1.64], [9.72, 9.74, 1.62], [2.68, 5.71, 10.74], [9.34, 4.1, 0.13], [7.51, 6.39, 0.69], [6.55, 6.88, 3.62], [9.09, 6.84, 8.28], [2.64, 5.55, 6.4], [1.4, 1.04, 6.75], [8.6, 5.16, 3.34], [1.19, 3.78, 10.03], [0.53, 5.71, 4.15], [10.04, 1.54, 8.05], [7.39, 9.31, 7.37], [2.64, 0.03, 4.83], [4.0, 4.52, 4.29], [4.96, 4.76, 1.63], [3.67, 2.64, 0.17], [9.51, 9.85, 9.53], [2.75, 7.13, 8.46], [7.62, 9.48, 4.67], [0.57, 7.65, 6.81], [2.54, 9.48, 7.09], [6.71, 2.57, 4.38], [7.49, 2.44, 1.1], [6.22, 4.06, 9.83], [0.88, 9.81, 3.2], [7.74, 1.16, 9.42], [0.53, 1.03, 10.53], [0.84, 4.05, 1.84], [2.67, 0.99, 8.84], [5.15, 7.6, 7.18], [3.66, 4.26, 8.46], [5.01, 0.35, 8.47], [9.27, 3.41, 5.43], [0.45, 4.34, 7.3], [10.48, 0.41, 4.87], [4.42, 7.61, 4.72], [1.25, 9.28, 9.81], [5.5, 0.55, 0.79], [5.11, 0.37, 3.48], [4.21, 2.19, 6.09], [1.96, 8.16, 4.74], [7.59, 6.64, 6.11], [7.52, 1.21, 6.55], [9.8, 7.98, 3.97], [10.4, 9.89, 7.27], [8.11, 0.67, 3.18]], "Zr": [[4.14, 4.11, 6.37], [0.97, 9.69, 5.73], [5.61, 9.29, 8.28], [3.55, 0.52, 6.87], [8.37, 6.88, 2.43], [1.87, 5.22, 8.52], [1.99, 4.45, 3.57], [1.42, 1.23, 3.72], [3.07, 7.52, 6.43], [0.8, 0.29, 8.68], [6.58, 0.45, 4.77], [0.73, 10.15, 0.96], [10.46, 8.14, 8.62], [4.03, 0.48, 10.36], [10.81, 2.61, 6.52], [4.7, 6.15, 3.11], [0.09, 5.22, 0.32]]}}, "density": {"method": "The volume that VASP's r²SCAN+rVV10 gave after the learned potential's quench.", "known_error": "It was 4% from the measured density (root mean square) in 45 oxide glasses and dense films.", "g_per_cm3": 6.78}, "thermal_conductivity": {"method": "Calculated by the harmonic theory of Allen and Feldman, in r²SCAN+rVV10 without spin, by our plane-wave PAW DFT code. That relaxed the cell's atoms again at its volume, to 0.003 eV/Å, and found its force constants by perturbation theory, at 500 eV and Γ. They were interpolated to 4×4×4 wavevectors, with the long-ranged forces of the Born charges. A mode's diffusivity sums its couplings to the others by the heat flux, and we gave that sum's delta function a Gaussian's standard deviation of 1.1 meV, which is four spacings of the lower half of the modes. The modes have Bose–Einstein statistics, and the structure is frozen at every temperature. Anharmonicity, the long free paths of sound waves, any electrons' heat and a film's interfaces are left out.", "known_error": "It usually reads low, and it failed its check on films. For about 55 bulk oxide glasses at room temperature, it gave a median 0.8 of the measured value, and 0.65 to 1.1 for eight in ten. About a quarter of those were measured as diffusivities, which we multiplied by our own heat capacities. For 19 oxide and nitride films the median was 0.8 too, but that range was 0.5 to 1.6, and it predicted the changes between one laboratory's films no better than assuming none. In–Zn and In–Ga–Zn oxides read 0.45 to 0.75, and no oxide of Hf or Zr could be checked. Other temperatures are nearly unchecked, and the cold values can be much lower still, as Si₃N₄'s was at 100 K.", "at_300_k_w_per_m_k": 0.897, "along_x_y_and_z_at_300_k_w_per_m_k": [0.893, 0.895, 0.904], "by_temperature_w_per_m_k": {"100 K": 0.448, "150 K": 0.622, "200 K": 0.748, "250 K": 0.836, "300 K": 0.897, "400 K": 0.973, "500 K": 1.01, "600 K": 1.04}}, "dielectric_response": {"method": "Perturbation theory in r²SCAN+rVV10 by our DFT code, on a shifted 2×2×2 mesh, with the ions' part from the harmonic modes at Γ. One soft mode can dominate that part in a cell.", "known_error": "These weren't themselves checked against measurements. In 356 oxide cells both constants were a median 2% above those of a method in VASP, whose static constant erred by about 25% against measured oxides. That one was 1.6 to 1.8 times too high for five of nine films with much La or Zr, and only 0.4 to 0.6 of the four highest measured constants, those of Nb₂O₅, SrTa₂O₆, LaLuO₃ and a bismuth borate.", "electronic_dielectric_constant": 4.49, "static_dielectric_constant": 25.1, "mean_born_charges_e": {"Hf": 5.0, "La": 4.36, "O": -2.56, "Zr": 5.0}}, "notes_on_the_results": {"remarks": ["1 of the 6 melts showed Bragg peaks at first, and ended amorphous only when cooled again, faster.", "One melt gave no relaxation. The relaxation stalled."]}, "run_times": ["r²SCAN+rVV10 relaxation, perturbation theory with a field and Allen–Feldman sums in our DFT code (96 atoms): 726 s on 16 vCPUs (AMD EPYC)."]}